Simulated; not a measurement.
{"formula": "Hf2VGa2", "space_group": "P4/mbm", "property": "relaxed structure and formation energy", "method": {"name": "r²SCAN", "program": "dft", "known_error": "On magnetic metals in our tests, it missed measured formation enthalpies by 0.08 eV per atom and volumes by 2% on average. Its competing phases and elements may have used any of our builds. Put on one zero, their energies agreed within 0.13 meV per atom in nine of ten, but about one magnetic run in fifty ended in another state."}, "notes": ["A learned potential took the relaxation's first steps, and DFT finished it. No distortion of lower symmetry was looked for, except any that an order of spins or orbitals brings, so the crystal may be unstable against one.", "The values with spin–orbit coupling rest on a further run, with no atom moved and the spins started along c. All the others leave it out.", "The hull is built from a list of measured and predicted phases of these elements, in the same method. Most of those were relaxed by a learned potential and then loosely by DFT, which in a few left the potential's cell as it was.", "In our tests the cohesive energies of 22 transition metals missed by 0.4 eV per atom on average, and a compound carries its elements' errors in proportion.", "The states at the Fermi level are averaged over about 0.1 eV.", "The formation energy is relative to hcp Hf, bcc V and α-Ga.", "Our list of phases has no other structure of this formula, so none was compared.", "r²SCAN can give a metal moments that are too large, or that the real one lacks, and can choose the wrong order."], "structure": {"cell": {"a": 6.893, "c": 3.754}, "sites": [["Hf", "4g", 0.1754, 0.6754, 0], ["V", "2b", 0, 0, 0.5], ["Ga", "4h", 0.3729, 0.8729, 0.5]], "relaxed_in": "r²SCAN", "before_relaxation": {"source": "a calculated one from the Alexandria database", "space_group": "P4/mbm", "cell": {"a": 6.896, "c": 3.774}, "sites": [["Hf", "4g", 0.1748, 0.6748, 0], ["V", "2b", 0, 0, 0.5], ["Ga", "4h", 0.3711, 0.8711, 0.5]]}}, "values": {"formation_energy_eV_per_atom": -0.505, "energy_above_hull_meV_per_atom": 12, "cohesive_energy_eV_per_atom": 5.12, "band_gap_eV": 0.0, "states_at_fermi_level_per_eV_per_atom": 0.31, "unenhanced_sommerfeld_coefficient_mJ_per_K2_per_mol_of_atoms": 0.74, "density_g_per_cm3": 10.19, "volume_Å3_per_atom": 17.84, "magnetic_order": "antiferromagnetic", "kind_of_order_is_decided_in_this_method": true, "net_moment_μB_per_formula_unit": 0.0, "formation_energy_with_spin_orbit_eV_per_atom": -0.504, "band_gap_with_spin_orbit_eV": 0.0, "states_at_fermi_level_with_spin_orbit_per_eV_per_atom": 0.32, "dimensions_of_bonding": 3, "is_polar": false, "nearest_neighbours_Å": {"Ga–Ga": 2.48, "Hf–Ga": 2.69, "V–Ga": 2.72}, "neighbours": {"Hf": "6 Ga (2 at 2.69 and 4 at 2.83 Å), 4 V at 3.16 Å and 5 Hf (1 at 3.42 and 4 at 3.60 Å)", "V": "4 Ga at 2.72 Å and 8 Hf at 3.16 Å [distorted cuboctahedron]", "Ga": "1 Ga at 2.48 Å, 6 Hf (2 at 2.69 and 4 at 2.83 Å) and 2 V at 2.72 Å"}, "shortest_distances_of_other_pairs_Å": {"V–V": 3.75}, "lowest_mixture_of_other_formulas": [{"formula": "Hf3V2Ga3", "space_group": "P6_3/mcm", "share_of_atoms": 0.8, "formation_energy_eV_per_atom": -0.495, "structure_is_by_analogy": true}, {"formula": "HfGa", "space_group": "I4_1/amd", "share_of_atoms": 0.2, "formation_energy_eV_per_atom": -0.604, "structure_is_by_analogy": true}], "energy_above_that_mixture_meV_per_atom": 12}, "notes_on_the_results": {"notes": ["The HfGa in the mixture lies 29 meV per atom below a measured form, which is in space group Pbcm (COD 1522450)."]}, "run_times": {"relaxation_and_ground_state": ["The learned potential PET-OMat, first guess at the structure, which DFT may not use (10 atoms): 8 s on 4 vCPUs (AMD EPYC).", "r²SCAN single point, 7 runs (10 atoms): from 14 s (48 k-points, spin-polarised) to 42 s (450 k-points, spin-polarised) on 4 vCPUs (Intel Xeon), summing to 3.0 min.", "r²SCAN single point, 7 runs (20 atoms, spin-polarised): from 11 s (128 k-points, light settings) to 44 s (250 k-points) on 16 vCPUs, summing to 2.9 min.", "r²SCAN relaxation, 2 runs (spin-polarised): 15 s (10 atoms, 216 k-points, 6 steps) and 31 s (20 atoms, 108 k-points, 5 steps) on 16 vCPUs.", "r²SCAN single point with band energies (20 atoms, 250 k-points, bands at 88 k-points, spin-polarised): 36 s on 16 vCPUs (AMD EPYC).", "r²SCAN single point with density of states (20 atoms, 54 k-points, 432-point k-mesh for the density of states, spin-polarised): 51 s on 16 vCPUs (Intel Xeon).", "r²SCAN+SOC single point with density of states (20 atoms, 54 k-points, 432-point k-mesh for the density of states): 71 s on 16 vCPUs (AMD EPYC).", "Together these used 1.9 vCPU-hours."]}}